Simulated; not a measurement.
{"reaction": "[Au(C₃H₃O₄)(H₂O)₃]²⁺ ⇌ [Au(C₃H₃O₄)(OH)(H₂O)₂]⁺ + H⁺", "what": "Loss of a proton from Au(III) with 1 × malonate, at a net charge of +2", "ligand": {"name": "malonate", "as_a_neutral_molecule": "C₃H₄O₄", "SMILES_without_its_movable_protons,_and_with_its_donors_numbered": "[O-:1]C(=[O:2])CC([O-:3])=[O:4]"}, "about": "An equilibrium in water at 25 °C and infinite dilution, of the sort that decides what wet etches, cleans and polishes dissolve and keep in solution. A complex here has one central atom, and is given in its lowest form found, with whatever number of bound waters that has. Ions and ligands are crossed to fill series, so many of these species would really precipitate, polymerise or react further, or form too slowly to be seen, and none of that is considered.", "series": ["Loss of a proton from M(III) with 1 × malonate, at a net charge of +2", "Loss of a proton from Au(III) with 1 × L, at a net charge of +2", "Loss of a proton from Au(III) with n × malonate, at a net charge of +4 − 2n", "Loss of a proton from Au(III) with 1 × malonate, at a net charge of q"], "method": {"solvent": "There are two models of the water, both inside a continuum. The fuller one gives each solute 12 explicit outer waters, beyond any that are bound to its centre. The other has no outer waters. The continuum has no hydrogen bonds, and hydrates small or highly charged ions too weakly, so without outer waters a reaction that neutralises charge is often too favourable by many powers of ten.", "structures": "The learned potential OrbMol-v2, with a cheap continuum and corrections from DFT, searched the number of bound waters, the donors, the protons' places, the shape and the conformation. The lowest forms were then relaxed in B3LYP-D4 by PySCF, in C-PCM water with SMD's radii, with def2-SVP on H to F, def2-TZVP on heavier atoms (less the main groups' f functions), and diffuse functions on N, chalcogens and halogens. They were ranked by their free energy in ωB97M-V, the main method, less 8 kJ/mol for each bound water, which is our estimate of its gain from outer waters. The lowest was given outer waters, as were any close second and any likely form with one or two more bound waters, which may last only among outer ones. The lowest of those was then taken, by that method and the potential's vibrations, or by DFT's own where those were in doubt. It's used in every method. The model with no outer waters uses the form from which that cluster was begun, which needn't be its own lowest. Except under its clusters, a species is described below as it is with no outer waters.", "outer_waters": "The learned potential searched about 250 arrangements of the outer waters on that form, and B3LYP-D4 relaxed the whole of the likeliest cluster in which the solute keeps its protons and ligands. Its vibrations are from one-sided differences of DFT's forces, less the potential's estimate of their anharmonic error. A solute X has the chemical potential of X(H₂O)₁₂, less that of (H₂O)₁₂ at a twelfth of the liquid's concentration. One minimum so stands for the liquid's many arrangements. Bound waters may come off as it relaxes, which leaves more than 12 outer ones, and those further ones are subtracted at water's own chemical potential. The solute's conformation isn't searched again among the waters, so it may keep an inner hydrogen bond that they would really open. A free ligand, or an ion with only water's ligands, usually has the mean of two or three independent searches. Any CCSD(T) value with outer waters is ωB97M-V's, plus what CCSD(T) changes in the reaction without them, in which each proton is for this counted as H₃O⁺ less H₂O. There is none if a species has another form among the waters.", "free_energies": "All methods share the terms for nuclear motion: a rigid rotor with B3LYP-D4's unscaled harmonic vibrations, from differences of its forces, with Grimme's free-rotor entropy for modes under about 100 cm⁻¹. Small imaginary wavenumbers, which waters' nearly free turns often give, count as real. The terms include the spin's multiplicity and the symmetry number, which for a complex and its clusters is that of its donors on the nearest ideal polyhedron, halved if it's chiral and its ligand isn't. A linear complex has the whole molecule's, if that is larger. Other forms, conformers and orbital degeneracy aren't counted. Solutes are at 1 mol/L, and water is the pure liquid.", "energies": "Final energies are single points by PySCF, in the def2-TZVPD basis with density fitting, in SMD's continuum of water at 25 °C, with SMD18's radii for Br and I and at least 2 Å for each metal. Elements past Kr have def2's scalar-relativistic core potentials, and there is no other relativity, no spin–orbit coupling and no counterpoise correction. The second continuum is C-PCM, with 1.2 times the van der Waals radii (1.32 Å for H, and at least 2.4 Å for metals) and no surface tensions. The values in a vacuum are on the same structures. There most ions with two or more negative charges don't bind their last electrons, which only the basis holds in. CCSD(T) is a composite estimate of its basis limit in a vacuum, with ωB97M-V's solvation energy added: Hartree–Fock in quadruple zeta, MP2's correlation extrapolated from triple and quadruple zeta (both by PySCF), and Psi4's DLPNO-CCSD(T) less its local MP2 in triple zeta, with its normal cut-offs, but for a tight one on pairs and looser ones on triples. The bases are jun-cc-pV(n+d)Z for H, B to F and Al to Cl, cc-pwCVnZ for the d block, and aug-cc-pwCVnZ less its highest diffuse shell for the heavier p block, with core potentials from Cu on. The d block's outer cores and the heavier p block's d shells are correlated, and other cores are frozen. On 14 small reactions of ours, the local approximation was 0.014 eV (0.6% of their mean size) from canonical CCSD(T) on average, and at most 0.04 eV (3%), and bound every complex a little too weakly.", "water": "With outer waters, a water molecule's chemical potential is the step from (H₂O)₁₂ to (H₂O)₁₃, by the means of about 16 searches of each. Without them, it's that of one molecule in the continuum, at 55.34 mol/L.", "protons": "With outer waters, the proton's chemical potential is calculated, as the step from (H₂O)₁₂ to H⁺(H₂O)₁₂. Without them it isn't calculated: its hydration free energy is −1112.5 kJ/mol, which Tissandier and colleagues derived from measurements (as given by Kelly, Cramer and Truhlar, J. Phys. Chem. B 111, 408).", "properties": "Charges, spins and Wiberg's bond orders are of ωB97M-V's orbitals in SMD, in intrinsic atomic orbitals that are built on the free atoms' Hartree–Fock orbitals. The frontier levels are that calculation's too, where the lowest empty one is often a diffuse state, and the dipole is about the centre of mass.", "tests": "Of 464 species that were searched again with twice the starts, 13 came out over 14 kJ/mol lower with outer waters, which is 2.5 powers of ten in a constant, and 13 as much higher. The largest fall was 25 kJ/mol. Of 925 searches of outer waters on ions that had several, 1 ended over 25 kJ/mol above their middle one, or the lower of two. Such a stray is left out, but wouldn't be noticed in a complex with a ligand, which nearly always has only one. In 189 reactions with no outer waters, ωB97M-V/def2-QZVPPD was 2.9 kJ/mol from the main method on average (4.2% of their free energies' mean size). In 189 reactions with no outer waters, ωB97M-V by Psi4 was 0.9 kJ/mol from the main method on average (1.3% of their free energies' mean size).", "runs": "The runs below include those on rival forms, whose warnings needn't apply to the forms that are used."}, "results": [{"model": "with 12 outer waters", "equation": "[Au(C₃H₃O₄)(H₂O)₃]²⁺ ⇌ [Au(C₃H₃O₄)(OH)(H₂O)₂]⁺ + H⁺", "known_error": "Against 183 pKa values of complexes and oxoacids that were measured, or follow from measured constants, ωB97M-V's values with 12 outer waters were 1.6 powers of ten off on average (26% of their mean size), with a mean error of −0.3. The other methods' average misses were: PBE0-D3(BJ) 2.2, r²SCAN-D4 2.6, CCSD(T) 2.1 (on 81). Between like-charged cases that differ only in the ion or the ligand, the 1548 changes were off by 55% of their measured mean size, and 90% of the 1221 of a power of ten or more had the right sign. Within one oxidation state, the 563 changes were off by 80% of their measured mean size, and 85% of the 362 of a power of ten or more had the right sign. The check of ωB97M-V, whose marks were 2 powers of ten, 50% and 85%, was missed. For the 27 with this case's charges, the mean error was −0.4, with a standard deviation of 1.6. Too few have this ion or this ligand to give an error for those.", "scatter": "Independent searches of one solute's outer waters scatter by about 6 kJ/mol, which here is a standard deviation of about 1.4 in the value.", "pKa": {"ωB97M-V": -3.7, "PBE0-D3(BJ)": -4.0, "r²SCAN-D4": -4.5, "CCSD(T)": -4.8}, "agreement": "The 4 methods agree in sign, and span 1.1, or 30% of ωB97M-V's value. They share the structures and the model of the water, whose errors aren't in that spread."}, {"model": "with no outer waters", "equation": "[Au(C₃H₃O₄)(H₂O)₃]²⁺ ⇌ [Au(C₃H₃O₄)(OH)(H₂O)₂]⁺ + H⁺", "known_error": "Against 184 pKa values of complexes and oxoacids that were measured, or follow from measured constants, ωB97M-V's values with no outer waters were 3.7 powers of ten off on average (61% of their mean size), with a mean error of −1.6. The other methods' average misses were: PBE0-D3(BJ) 3.7, r²SCAN-D4 3.6, LC-ωPBE-D3(BJ) 3.8, CCSD(T) 4.3 (on 98). Between like-charged cases that differ only in the ion or the ligand, the 1583 changes were off by 91% of their measured mean size, and 87% of the 1256 of a power of ten or more had the right sign. Within one oxidation state, the 564 changes were off by 118% of their measured mean size, and 85% of the 363 of a power of ten or more had the right sign. The check of ωB97M-V, whose marks were 2 powers of ten, 50% and 85%, was missed. For the 27 with this case's charges, the mean error was −3.1, with a standard deviation of 2.6. Too few have this ion or this ligand to give an error for those.", "pKa": {"ωB97M-V": -13.6, "PBE0-D3(BJ)": -11.2, "r²SCAN-D4": -12.5, "LC-ωPBE-D3(BJ)": -10.6, "CCSD(T)": -13.0}, "agreement": "The 5 methods agree in sign, and span 3.0, or 22% of ωB97M-V's value. They share the structures and the model of the water, whose errors aren't in that spread.", "in_another_continuum": {"ωB97M-V in C-PCM": -21.2}}], "free_energy's_parts_kJ_per_mol": {"ωB97M-V energy in a vacuum": 467.7, "ωB97M-V SMD solvation": 620.6, "the protons' cited hydration": -1112.5, "B3LYP-D4 nuclear motion, with spin and symmetry": -53.1, "total with no outer waters": -77.4, "ωB97M-V change to the model with outer waters": 56.1, "total with 12 outer waters": -21.3}, "species": [{"species": "[Au(C₃H₃O₄)(H₂O)₃]²⁺", "spin": "singlet", "spins_tried": ["singlet"], "coordination_number": 4, "shape": "square planar", "opposite_each_other": ["H₂O and H₂O", "H₂O and carboxyl O of C₃H₃O₄"], "bonds_to_the_centre": [{"donor": "carboxyl O of C₃H₃O₄", "B3LYP-D4_lengths_Å": [1.963], "ωB97M-V_bond_orders": [0.53]}, {"donor": "H₂O", "B3LYP-D4_lengths_Å": [2.008, 2.024, 2.051], "ωB97M-V_bond_orders": [0.42, 0.37, 0.32]}], "ωB97M-V_charges_e": {"Au": 1.56, "C₃H₃O₄": -0.37, "H₂O, on average": 0.27}, "the_ligands'_movable_protons_are_on": {"carboxyl O": 1}, "most_positive_proton": {"on": "O", "ωB97M-V_charge_e": 0.476, "B3LYP-D4_bond_length_Å": 0.981}, "ωB97M-V_levels_eV": {"highest filled": -11.25, "lowest empty": -2.589}, "ωB97M-V_dipole_D": 8.86, "ωB97M-V_SMD_solvation_energy_kJ_per_mol": -970.2, "CCSD_T1_diagnostic": 0.0177, "B3LYP-D4_zero_point_energy_kJ_per_mol": 379.1, "symmetry_number": 2, "searched": {"relaxations by the learned potential": 220, "constitutions ranked by DFT": 18, "forms that DFT began to relax": 9}, "other_forms": [{"form": "[Au(C₃H₄O₄)(OH)(H₂O)₂]²⁺", "spin": "singlet", "shape": "square planar", "donors": {"carboxyl O of C₃H₄O₄": 1, "H₂O": 2, "OH": 1}, "the_ligands'_movable_protons_are_on": {"carboxyl O": 2}, "free_energy_above_it_with_no_outer_waters_kJ_per_mol": {"ωB97M-V": 9.5, "PBE0-D3(BJ)": 10.5, "r²SCAN-D4": 11.5, "LC-ωPBE-D3(BJ)": 11.6}}, {"form": "[Au(C₃H₄O₄)(OH)(H₂O)]²⁺", "spin": "singlet", "shape": "square planar", "donors": {"carboxyl O of C₃H₄O₄": 2, "OH": 1, "H₂O": 1}, "the_ligands'_movable_protons_are_on": {"carboxyl O": 2}, "free_energy_above_it_with_no_outer_waters_kJ_per_mol": {"ωB97M-V": 7.8, "PBE0-D3(BJ)": 7.6, "r²SCAN-D4": 10.1, "LC-ωPBE-D3(BJ)": 6.2}}], "B3LYP-D4_harmonic_wavenumbers_cm⁻¹": "33 60 71 82 104 122 159 163 167 199 206 251 266 308 409 429 471 492 503 546 556 600 632 720 722 746 777 881 887 907 939 952 972 1127 1153 1188 1252 1290 1376 1416 1594 1599 1607 1696 1748 2766 3078 3148 3627 3643 3664 3674 3696 3710", "B3LYP-D4_atoms_Å": "Au 0.000 0.000 0.000; O -0.537 1.543 1.088; C -1.598 1.378 1.880; O -1.960 0.313 2.332; C -2.338 2.687 2.041; C -3.067 3.037 0.759; O -2.967 2.436 -0.305; O -3.852 4.085 0.907; H -3.064 2.615 2.863; H -1.640 3.510 2.265; O -1.499 0.493 -1.243; O 1.560 -0.396 1.227; O 0.623 -1.526 -1.220; H -4.309 4.292 0.067; H -2.084 -0.275 -1.405; H -2.076 1.244 -0.855; H 1.723 -1.359 1.319; H 1.413 -0.046 2.131; H 0.510 -1.308 -2.168; H 0.111 -2.346 -1.063", "its_clusters_with_outer_waters": [{"hydrogen_bonds_given_to_the_outer_waters": 6, "hydrogen_bonds_taken_from_them": 4, "ωB97M-V_charge_on_them_e": 0.77, "B3LYP-D4_bonds_to_the_centre_Å": {"carboxyl O of C₃H₃O₄": [1.992], "H₂O": [1.997, 2.009, 2.019]}, "ωB97M-V_chemical_potential_less_that_with_no_outer_waters_kJ_per_mol": -103.2}], "the_first_cluster's_B3LYP-D4_atoms_Å": "Au 0.000 0.000 0.000; O 0.226 1.700 1.013; C -0.349 1.740 2.193; O -0.629 0.752 2.865; C -0.747 3.141 2.587; C -2.015 3.528 1.845; O -2.552 2.819 0.995; O -2.480 4.695 2.206; H -0.930 3.203 3.669; H 0.037 3.867 2.321; O -1.943 0.473 -0.193; O 1.955 -0.360 0.192; O -0.280 -1.714 -1.029; H -3.326 4.950 1.696; H -2.583 -0.250 0.266; H -2.138 1.351 0.248; H 2.417 -0.546 -0.717; H 2.115 -1.176 0.822; H -0.912 -1.592 -1.864; H -0.769 -2.353 -0.393; O -3.865 0.040 -2.466; H -4.525 -0.414 -1.889; H -3.370 0.608 -1.852; O -0.160 -2.096 2.905; H -0.701 -2.499 2.191; H -0.338 -1.136 2.848; O -6.491 -3.679 -1.382; H -5.998 -4.049 -2.131; H -6.384 -4.333 -0.673; O -1.580 -3.106 0.694; H -2.403 -2.559 0.774; H -1.857 -4.019 0.521; O -1.791 -1.574 -3.021; H -2.588 -0.994 -2.856; H -1.348 -1.202 -3.800; O -3.367 -0.015 3.316; H -2.439 0.296 3.299; H -3.423 -0.594 4.091; O 3.173 -0.864 -1.981; H 2.748 -1.711 -2.279; H 2.994 -0.218 -2.683; O -5.607 -1.197 -0.688; H -6.394 -0.679 -0.458; H -5.938 -2.100 -0.932; O -3.439 -1.180 0.896; H -4.315 -1.186 0.428; H -3.553 -0.823 1.817; O 2.283 -2.265 1.817; H 2.361 -3.127 1.379; H 1.392 -2.273 2.272; O -4.630 5.492 0.989; H -4.496 5.617 0.036; H -5.366 4.862 1.055; O 1.759 -3.114 -2.465; H 1.039 -2.770 -1.899; H 2.106 -3.887 -1.994"}, {"species": "[Au(C₃H₃O₄)(OH)(H₂O)₂]⁺", "spin": "singlet", "spins_tried": ["singlet"], "coordination_number": 4, "shape": "square planar", "opposite_each_other": ["H₂O and OH", "H₂O and carboxyl O of C₃H₃O₄"], "bonds_to_the_centre": [{"donor": "carboxyl O of C₃H₃O₄", "B3LYP-D4_lengths_Å": [1.974], "ωB97M-V_bond_orders": [0.48]}, {"donor": "OH", "B3LYP-D4_lengths_Å": [1.947], "ωB97M-V_bond_orders": [0.6]}, {"donor": "H₂O", "B3LYP-D4_lengths_Å": [2.062, 2.077], "ωB97M-V_bond_orders": [0.3, 0.28]}], "ωB97M-V_charges_e": {"Au": 1.5, "C₃H₃O₄": -0.46, "H₂O, on average": 0.2, "OH": -0.45}, "the_ligands'_movable_protons_are_on": {"carboxyl O": 1}, "most_positive_proton": {"on": "O", "ωB97M-V_charge_e": 0.466, "B3LYP-D4_bond_length_Å": 0.978}, "ωB97M-V_levels_eV": {"highest filled": -10.984, "lowest empty": -1.632}, "ωB97M-V_dipole_D": 7.36, "ωB97M-V_SMD_solvation_energy_kJ_per_mol": -349.7, "CCSD_T1_diagnostic": 0.0175, "B3LYP-D4_zero_point_energy_kJ_per_mol": 346.0, "symmetry_number": 1, "searched": {"relaxations by the learned potential": 220, "constitutions ranked by DFT": 15, "forms that DFT began to relax": 9}, "other_forms": [{"form": "[Au(C₃H₂O₄)(H₂O)₂]⁺", "spin": "singlet", "shape": "square planar", "donors": {"carboxyl O of C₃H₂O₄": 2, "H₂O": 2}, "free_energy_above_it_with_no_outer_waters_kJ_per_mol": {"ωB97M-V": 1.7, "PBE0-D3(BJ)": -3.8, "r²SCAN-D4": -7.8, "LC-ωPBE-D3(BJ)": -3.1}}, {"form": "[Au(C₃H₃O₄)(OH)(H₂O)]⁺", "spin": "singlet", "shape": "square planar", "donors": {"carboxyl O of C₃H₃O₄": 2, "H₂O": 1, "OH": 1}, "the_ligands'_movable_protons_are_on": {"carboxyl O": 1}, "free_energy_above_it_with_no_outer_waters_kJ_per_mol": {"ωB97M-V": 7.6, "PBE0-D3(BJ)": 4.3, "r²SCAN-D4": 3.9, "LC-ωPBE-D3(BJ)": 3.5}}], "B3LYP-D4_harmonic_wavenumbers_cm⁻¹": "32 59 71 91 110 120 152 164 190 197 209 246 256 302 372 408 458 465 502 556 597 611 630 677 719 783 790 869 908 958 974 1022 1084 1160 1184 1263 1303 1381 1405 1589 1616 1710 1732 3079 3149 3160 3663 3679 3721 3734 3737", "B3LYP-D4_atoms_Å": "Au 0.000 0.000 0.000; O -2.735 -3.494 3.665; C -2.198 -2.563 2.894; O -2.680 -2.243 1.817; C -0.947 -1.967 3.509; C -0.475 -0.790 2.681; O 0.099 -1.203 1.561; O -0.674 0.373 2.976; H -1.166 -1.652 4.538; H -0.182 -2.759 3.542; O -0.083 1.098 -1.743; O -1.958 -0.647 -0.248; O 1.846 0.590 0.182; H -3.535 -3.863 3.241; H 0.493 1.887 -1.711; H -0.982 1.418 -1.953; H -2.241 -1.230 0.517; H -2.591 0.095 -0.282; H 2.183 0.217 1.016", "its_clusters_with_outer_waters": [{"hydrogen_bonds_given_to_the_outer_waters": 5, "hydrogen_bonds_taken_from_them": 3, "ωB97M-V_charge_on_them_e": 0.47, "B3LYP-D4_bonds_to_the_centre_Å": {"carboxyl O of C₃H₃O₄": [1.992], "OH": [1.96], "H₂O": [2.019, 2.059]}, "ωB97M-V_chemical_potential_less_that_with_no_outer_waters_kJ_per_mol": -54.2}], "the_first_cluster's_B3LYP-D4_atoms_Å": "Au 0.000 0.000 0.000; O -3.715 -3.449 2.779; C -3.004 -2.516 2.195; O -3.139 -2.208 1.013; C -2.007 -1.860 3.135; C -1.318 -0.719 2.421; O -0.412 -1.148 1.575; O -1.647 0.452 2.568; H -2.539 -1.497 4.025; H -1.283 -2.627 3.449; O 0.462 1.095 -1.632; O -1.822 -0.581 -0.763; O 1.737 0.548 0.724; H -4.374 -3.884 2.136; H 0.224 2.063 -1.396; H -0.065 0.852 -2.499; H -2.286 -1.170 -0.107; H -2.439 0.265 -0.906; H 1.679 0.463 1.712; O -2.684 2.542 -3.481; H -2.193 3.399 -3.365; H -3.401 2.720 -4.108; O -1.738 -1.873 -3.275; H -1.837 -1.570 -2.348; H -2.640 -2.066 -3.573; O -0.132 3.463 -0.817; H 0.691 3.607 -0.292; H -0.826 3.229 -0.144; O 1.085 3.414 3.299; H 1.667 3.918 3.890; H 1.512 3.461 2.406; O -1.401 4.592 2.982; H -1.273 5.506 2.687; H -0.490 4.240 3.134; O -1.232 4.762 -2.953; H -0.748 4.389 -2.175; H -0.548 4.933 -3.619; O 1.602 0.662 3.471; H 1.418 1.629 3.525; H 2.470 0.551 3.887; O -0.748 0.628 -3.806; H -1.500 1.269 -3.793; H -1.156 -0.270 -3.750; O -1.999 2.785 1.026; H -1.781 1.964 1.515; H -1.899 3.506 1.697; O -3.264 1.448 -1.051; H -3.088 1.881 -1.925; H -2.939 2.073 -0.365; O 2.069 3.239 0.762; H 2.023 2.248 0.674; H 2.975 3.492 0.531; O -5.464 -4.612 1.236; H -5.288 -5.564 1.149; H -5.438 -4.272 0.326"}], "run_times": ["a search by a learned potential (OrbMol-v2, with a cheap continuum), with single points and forces by B3LYP-D4 in C-PCM water in PySCF, 2 runs (22 to 23 atoms): 306 to 327 s each on 16 vCPUs (AMD EPYC, Intel Xeon).", "relaxation of the likeliest forms by B3LYP-D4 in C-PCM water, in PySCF, 4 runs (16 to 23 atoms): 182 to 815 s each on 8 vCPUs (AMD EPYC, Intel Xeon).", "a search by a learned potential (OrbMol-v2, with a cheap continuum), with single points by B3LYP-D4 in C-PCM water in PySCF (3 atoms): 18 s on 8 vCPUs (AMD EPYC).", "relaxation of the likeliest forms by B3LYP-D4 in C-PCM water, in PySCF (3 atoms): 17 s on 4 vCPUs (AMD EPYC).", "vibrations by B3LYP-D4 in C-PCM water, in PySCF (3 atoms): 5 s on 4 vCPUs (AMD EPYC).", "def2-TZVPD single points in PySCF, in four functionals in SMD water, and in ωB97M-V also in C-PCM and a vacuum, 10 runs (3 to 20 atoms): 11 to 922 s each on 4 vCPUs (AMD EPYC, Intel Xeon).", "vibrations by B3LYP-D4 in C-PCM water, in PySCF, 7 runs (16 to 20 atoms): 229 to 510 s each on 16 vCPUs (AMD EPYC, Intel Xeon).", "a search of outer waters by a learned potential (OrbMol-v2, with a cheap continuum), 3 runs (55 to 56 atoms): 1,084 to 1,626 s each on 32 vCPUs (AMD EPYC).", "relaxation with outer waters by B3LYP-D4 in C-PCM water, in PySCF, 3 runs (55 to 56 atoms): 677 to 1,773 s each on 16 vCPUs (AMD EPYC, Intel Xeon).", "def2-TZVPD single points in PySCF, in three functionals in SMD water, 2 runs (55 to 56 atoms): 1,109 to 1,518 s each on 32 vCPUs (AMD EPYC).", "vibrations with outer waters by B3LYP-D4 in C-PCM water, in PySCF, 5 runs (55 to 56 atoms): 2,460 to 3,061 s each on 32 vCPUs (AMD EPYC, Intel Xeon)."]}